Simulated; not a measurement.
{"formula": "ZrPtIn5", "space_group": "P4/mmm", "property": "electric field gradients and quadrupole couplings", "method": {"name": "r²SCAN", "program": "dft", "known_error": "These runs use's own PAW data, which differ from the ground state's."}, "notes": ["The gradients are for atoms at rest. Vzz is the tensor's principal value of largest size. A coupling is the size of eQVzz/h, for the isotope's tabulated quadrupole moment Q (Stone, IAEA, INDC(NDS)-0833, 2021). A site's number counts its element's sites in the structure's order.", "Spin–orbit coupling is left out, which can move the gradients at and beside Pt and In. In our tests it moved some heavy elements' by next to nothing, and Bi's in Bi₂Se₃ by over half.", "At Zr, In1 and In2, a coarser mesh of k-points may change the gradient by up to a quarter, or by 0.04 × 10²¹ V/m² where it is small.", "We haven't compared a gradient at Pt with measurement, so the known error doesn't cover it."], "values": {"sites": {"Zr": {"Vzz_1e21_V_per_m2": -2.23, "asymmetry": 0.0, "isotope": "91Zr", "quadrupole_coupling_size_MHz": 9.48, "highest_NQR_line_MHz": 2.84}, "Pt": {"Vzz_1e21_V_per_m2": 4.14, "asymmetry": 0.0, "Vzz_axis": "along c"}, "In1": {"Vzz_1e21_V_per_m2": 5.91, "asymmetry": 0.0, "isotope": "115In", "quadrupole_coupling_size_MHz": 110, "highest_NQR_line_MHz": 18.4}, "In2": {"Vzz_1e21_V_per_m2": 19.1, "asymmetry": 0.28, "isotope": "115In", "quadrupole_coupling_size_MHz": 356, "highest_NQR_line_MHz": 59.0}}}, "structure": {"cell": {"a": 4.638, "c": 7.227}, "sites": [["Zr", "1a", 0, 0, 0], ["Pt", "1b", 0, 0, 0.5], ["In", "1c", 0.5, 0.5, 0], ["In", "4i", 0, 0.5, 0.2896]], "relaxed_in": "r²SCAN", "starting_structure": "a calculated one from the Alexandria database"}, "ground_state": {"method": "r²SCAN", "program": "dft", "energy_above_hull_meV_per_atom": 85, "magnetic_order": "none"}, "notes_on_the_results": {"notes": ["By Löwdin's projections in the DFT code, Pt's d orbitals hold 9.08 electrons, and dxy + dx²−y² − (dxz + dyz)/2 − dz² is −0.02, with z along the axis of Vzz. These counts move charge from anions to cations, so they compare only between sites with like neighbours, and to about 0.03 electron. A positive imbalance makes Vzz more positive, but uneven p orbitals, which aren't counted, often outweigh it.", "The gradient at Pt is what is left of large parts that cancel."]}, "run_times": {"this_property": ["r²SCAN single point with electric field gradients (7 atoms, 2,592 k-points): 36 s on 4 vCPUs (Intel Xeon).", "r²SCAN single point with electric field gradients on a coarser k-mesh as a check (7 atoms, 1,210 k-points): 36 s on 4 vCPUs (Intel Xeon).", "r²SCAN single point (7 atoms, 576 k-points): 13 s on 4 vCPUs (AMD EPYC).", "Together these used 5.7 vCPU-minutes."]}}